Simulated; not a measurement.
{"formula": "K4ZnAs2", "space_group": "R-3m", "property": "electric field gradients and quadrupole couplings", "method": {"name": "r²SCAN+rVV10", "program": "dft", "known_error": "In our tests on 74 crystals, 83 quadrupole couplings of various elements lay typically 10% from the measured ones, and within 25% four times in five, though small ones can be far off."}, "notes": ["The gradients are for atoms at rest. Vzz is the tensor's principal value of largest size. A coupling is the size of eQVzz/h, for the isotope's tabulated quadrupole moment Q (Stone, IAEA, INDC(NDS)-0833, 2021). A site's number counts its element's sites in the structure's order.", "The remaining notes are on the crystal's structure and ground state.", "The gap in r²SCAN+rVV10 is typically 20 to 30% too narrow, by our tests."], "values": {"sites": {"K1": {"Vzz_1e21_V_per_m2": 0.193, "asymmetry": 0.0, "isotope": "39K", "quadrupole_coupling_size_MHz": 0.282, "highest_NQR_line_MHz": 0.141}, "K2": {"Vzz_1e21_V_per_m2": 3.11, "asymmetry": 0.0, "isotope": "39K", "quadrupole_coupling_size_MHz": 4.53, "highest_NQR_line_MHz": 2.27}, "Zn": {"Vzz_1e21_V_per_m2": -15.6, "asymmetry": 0.0, "isotope": "67Zn", "quadrupole_coupling_size_MHz": 46.1, "highest_NQR_line_MHz": 13.8}, "As": {"Vzz_1e21_V_per_m2": 6.1, "asymmetry": 0.0, "Vzz_axis": "along c (towards a neighbouring Zn)", "isotope": "75As", "quadrupole_coupling_size_MHz": 45.9, "highest_NQR_line_MHz": 23.0}}}, "structure": {"cell": {"a": 5.69, "c": 26.706}, "sites": [["K", "6c", 0, 0, 0.2085], ["K", "6c", 0, 0, 0.3829], ["Zn", "3a", 0, 0, 0], ["As", "6c", 0, 0, 0.0854]], "relaxed_in": "r²SCAN+rVV10", "starting_structure": "a measured one from the Crystallography Open Database"}, "ground_state": {"method": "r²SCAN+rVV10", "program": "dft", "energy_above_hull_meV_per_atom": 0, "magnetic_order": "none"}, "notes_on_the_results": {"notes": ["By Löwdin's projections, As's p orbital along the axis of Vzz holds 1.45 electrons, and the two across it 1.64 each on average. These counts move charge from anions to cations, so they compare only between sites with like neighbours, and to about 0.03 electron. In our tests an imbalance of under 0.2 electron followed the gradient poorly."]}, "run_times": {"this_property": ["r²SCAN+rVV10 single point with electric field gradients (7 atoms, 196 k-points): 14 s on 4 vCPUs (AMD EPYC).", "r²SCAN+rVV10 single point (7 atoms, 196 k-points): 15 s on 4 vCPUs (AMD EPYC).", "Together these used 1.9 vCPU-minutes."]}}